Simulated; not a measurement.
{"material": "amorphous Ta₇₀C₃₀", "nominal_atomic_percent": {"C": 30, "Ta": 70}, "how_its_cells_were_made": "The learned potential PET-MAD-S 1.6 cooled 6 melts of about 100 atoms (starting temperature 4500 K) at 120 to 370 K/ps, with its pressure corrected to DFT's, to 45% of their starting temperature, and then to 300 K in a few ps. VASP, in r²SCAN at one k-point, without spin, then relaxed each glass's atoms and volume at 0 K. So fast a quench leaves more disorder than a real glass has, and the composition may really crystallise or unmix.", "cell": "Number 2 of 6. One cell's values scatter about the glass's.", "atoms_in_the_cell": {"C": 30, "Ta": 70}, "structure": {"method": "A learned potential's quench, relaxed in r²SCAN by VASP.", "cubic_cell_side_angstrom": 11.365, "positions_angstrom": {"C": [[8.09, 6.96, 3.4], [5.51, 10.64, 8.41], [9.56, 6.14, 8.62], [6.01, 4.74, 7.17], [4.75, 0.09, 5.28], [9.48, 6.45, 5.88], [6.77, 8.36, 10.15], [6.9, 1.84, 1.9], [4.15, 7.51, 4.11], [9.4, 11.36, 10.01], [10.51, 9.79, 6.04], [3.22, 9.48, 0.12], [10.39, 2.66, 10.64], [5.25, 4.5, 3.28], [2.97, 1.82, 7.17], [4.88, 6.01, 11.04], [2.27, 0.88, 10.17], [5.66, 10.26, 3.01], [10.47, 0.13, 3.74], [1.92, 5.83, 9.92], [5.26, 0.41, 10.85], [9.49, 4.05, 2.8], [7.95, 1.3, 7.75], [2.23, 5.47, 2.57], [5.02, 3.16, 9.41], [0.02, 8.76, 2.56], [2.78, 1.48, 2.28], [1.13, 4.55, 4.78], [10.78, 2.58, 6.67], [0.77, 5.21, 7.63]], "Ta": [[7.72, 5.83, 7.49], [1.27, 1.06, 8.27], [5.12, 9.68, 10.37], [10.71, 7.68, 0.79], [2.15, 10.03, 9.67], [5.17, 6.63, 6.31], [1.94, 3.4, 3.07], [1.24, 5.44, 0.56], [9.83, 1.97, 8.67], [5.47, 6.84, 9.13], [9.93, 10.32, 2.07], [0.53, 6.4, 5.8], [2.71, 8.21, 5.51], [7.0, 8.97, 7.96], [3.37, 0.21, 0.54], [9.47, 4.54, 10.13], [7.12, 3.96, 2.15], [11.12, 0.65, 5.8], [5.93, 6.53, 3.43], [8.19, 9.74, 11.14], [10.18, 4.61, 7.24], [7.11, 0.4, 9.57], [3.35, 5.21, 4.57], [8.79, 5.98, 1.58], [7.5, 8.94, 2.71], [2.38, 2.71, 0.39], [4.16, 1.08, 9.04], [2.68, 6.22, 7.85], [6.2, 3.81, 5.18], [5.35, 9.35, 4.91], [3.14, 7.41, 10.86], [8.58, 2.06, 5.92], [0.01, 5.48, 3.09], [9.28, 10.8, 7.77], [3.35, 11.12, 3.47], [8.59, 1.66, 0.14], [8.78, 10.44, 4.91], [0.67, 9.9, 4.26], [8.53, 7.19, 10.07], [10.78, 9.54, 9.95], [7.59, 7.7, 5.4], [1.91, 7.53, 2.89], [8.93, 1.72, 3.0], [6.38, 11.23, 1.24], [1.49, 3.52, 6.58], [7.0, 3.11, 8.5], [0.69, 0.95, 2.45], [3.64, 4.57, 10.14], [4.05, 8.96, 7.88], [10.02, 7.79, 3.94], [6.3, 0.33, 6.8], [2.92, 11.03, 6.29], [4.23, 3.76, 7.5], [6.75, 4.86, 10.79], [4.11, 5.22, 1.55], [4.67, 2.52, 2.61], [5.63, 2.4, 11.33], [10.81, 3.31, 1.24], [8.67, 5.07, 4.5], [9.65, 8.02, 7.28], [10.85, 3.17, 4.44], [0.75, 3.86, 9.61], [0.78, 9.34, 7.29], [4.31, 8.86, 2.02], [6.17, 7.37, 0.63], [1.29, 9.68, 1.08], [6.39, 0.74, 3.99], [0.15, 0.79, 10.94], [0.16, 6.78, 9.18], [3.97, 2.1, 5.27]]}}, "density": {"method": "The volume that VASP's r²SCAN gave after the learned potential's quench.", "known_error": "Against 31 measured amorphous metals it was 3% high on average, and its root-mean-square error in a change was 9%.", "g_per_cm3": 14.7}, "resistivity": {"method": "Calculated by the Kubo–Greenwood formula, in r²SCAN without spin, by our plane-wave PAW DFT code, at 500 eV on a shifted 3×3×3 mesh. The formula's delta function is broadened to a half-width of 0.1 eV at 1/e of its height. The conductivity is averaged over the axes. The structure is VASP's relaxed one, with no thermal motion, so the temperature enters only by the Fermi function. Spin–orbit coupling, localisation beyond the cell, and a real sample's impurities, voids and surfaces are left out.", "known_error": "It narrowly missed our bar on 93 measured amorphous metals with under 40% of Mn, Fe and Co. It was about 10% low on average, and the root-mean-square error of the logarithm was 26% (32% among films), against 53% for one constant. By a split made afterwards, the 71 that are based on transition metals give 21% against 28%, with 83% of clearly different pairs in the right order, where our bar is 85%. All ten that measure over 300 µΩ cm came out at 0.4 to 0.7 of that. Only one of the 93 held nitrogen, and none was a boride or phosphide of an early transition metal.", "at_300_k_microohm_cm": 178.0, "at_other_broadenings_microohm_cm": {"0.05 eV": 190.0, "0.2 eV": 189.0, "0.4 eV": 187.0}, "notes_on_the_results": {"cautions": ["Among the checked alloys that were calculated at 100 to 200 µΩ cm, one constant did as well as this method (22%), so a small difference from another such alloy may not be real."]}}, "density_of_states": {"method": "Our sums over the same levels, in r²SCAN without spin, by our plane-wave PAW DFT code, each broadened by exp(−x²/s²) with s = 0.15 eV, and counting both spins.", "known_error": "It wasn't checked against measurements. A measured Sommerfeld coefficient is larger than the bare one, by the electrons' coupling to vibrations and spins.", "at_the_fermi_level_per_ev_and_atom": 0.47}, "run_times": ["r²SCAN ground state and Kubo–Greenwood sums in our DFT code (100 atoms): 190 s on 16 vCPUs (AMD EPYC)."]}